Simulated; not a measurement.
{"fragment": "N2", "formula": "N2", "covered_by": "NH*, 12 in the cell, or 8.9 a nm²", "face": "Ru(10-15)", "about": "Part of a network of reactions for the thermal atomic layer deposition of Ru on itself. The slab was cut from the crystal at rev-vdW-DF2's lattice (a = 2.711, c = 4.276 Å), and is 7.2 Å thick, with its lowest 50% of atoms held. It has narrow (0001) terraces, between steps of both close-packed sorts. In rev-vdW-DF2's tests of this slab with Cl, CO and an adatom, a finer k-mesh than the energies' moved an energy of adsorption by up to 0.01 eV (0.6%), a wider cell (where the site was the same) by 0.01 eV (0.6%), and more held layers by 0.13 eV (7.0%), where the percentages are of those energies' mean size.", "method": "Plane-wave PAW DFT in our DFT code. rev-vdW-DF2 made the structures and vibrations, from starts that learned potentials proposed, and r²SCAN+rVV10, optB88-vdW and RPBE are single points on those structures. optB88-vdW is close kin to rev-vdW-DF2, so their agreement shows little. RPBE has no dispersion, so it binds large fragments too weakly, to the slab and to each other. A star marks what is adsorbed. Energies are electronic, with no zero-point energy unless they say so. PET-MAD ran with D3 dispersion. The slab is Ru80, with its lowest 40 atoms held, in a cell of 1.35 nm² by 25 Å, with a dipole correction. Its k-mesh is 2×2 shifted for structures and 3×3 for energies, which are extrapolated from a Gaussian smearing of 0.2 eV. Each energy had a search for lower electronic states. rev-vdW-DF2's also tested for a magnet, and the other methods have spin only where it found one. In a bond or a structure the slab's atoms are marked (s) and the layer's (l), and z is from the slab's highest atom under the layer alone. Atoms count as bonded within 1.22 times the sum of their covalent radii plus 0.1 Å, and hollows of different stacking aren't told apart. Wavenumbers are with the slab held still, so by the reduced mass the stretch of a bond to one of its atoms is too low, by up to about half where that atom is much the lighter. The layer is held still too, so the stretch of a heavy atom's bond to one of its light atoms can be several times too low. The layer's copies are spectators, and whatever the equation names is added to them. Every structure has that same count, which stay whole on the slab but are arranged anew, and its energy is taken against the layer alone, as its own search arranged it, which needn't be the lowest way. What is added can squeeze the spectators into the rest of a small cell, which can cost more than on a wide face at this coverage. Only a metal atom that is added, bare or in a complex, may bond to spectators, and not if one of its ligands is their like. Any other bond to one counts as another species, and so as another step. Whether such a layer would form, or last at a process's temperature, isn't tested here.", "the_layer_alone_in_rev-vdW-DF2": {"copies_by_their_bonds": {"N to 3 Ru": 8, "N to 4 Ru": 2, "N to 2 Ru": 2}}, "known_errors": ["Against 9 binding energies of H, O and small molecules on Ru, Rh and Ir, derived from measurements, the mean absolute error was 0.33 eV (29% of the mean size) in rev-vdW-DF2, 0.49 (43%) in r²SCAN+rVV10, 0.33 (29%) in optB88-vdW and 0.29 (25%) in RPBE. In rev-vdW-DF2, all of them were too strong. RPBE's error is mostly that of NH₃ and two alkanes, which it binds too weakly or not at all. In rev-vdW-DF2, 7 differences between them of over 0.2 eV (0.61 on average) were 25% off, and 100% had the right sign. So rev-vdW-DF2 missed our pass mark (0.2 eV and 25%, with differences under 50% off and 85% right in sign). Trends between faces are barely tested. No measured case had a halogen, a precursor or a large ligand, or was on Mo or a compound.", "That check is of clean faces. Among spectators only two values were checked, water's binding among O on Ru and CO's barrier to burning among O on Rh (with 0.44 of a layer, against the measured 0.5), and the mean absolute error was 0.18 eV (20% of the mean size) in rev-vdW-DF2, 0.33 (37%) in r²SCAN+rVV10, 0.18 (21%) in optB88-vdW and 0.27 (30%) in RPBE. These are too few for a pass.", "A lower arrangement may exist. A fragment that is no step's reactant has seldom had such a start.", "Of 161 random states and tops on covered faces, a search twice as long from another seed found one lower by over 0.1 eV for 29 (18%), by 1.12 eV at most, and only a higher one for 25. It found one for 1 of the 2 that had none.", "In 14 random cases with no spin in the narrower cells, VASP's r²SCAN+rVV10 gave the saddles' heights over their two ends within 0.008 eV of this program's on average (1.0% of their mean size), and 0.04 eV at worst."], "search": "The learned potential PET-MAD relaxed 64 starts, and then 32 changes to the lowest. Some were set aside, as two spectators came within bonding distance (1 start). Another learned potential relaxed the lowest again. DFT relaxed 5 of the proposed structures.", "reaction": "N2(g) → N2*", "its_energy_eV": {"covered": {"rev-vdW-DF2": -0.19, "r²SCAN+rVV10": -0.27, "optB88-vdW": -0.16, "RPBE": 0.62, "range": "0.89 eV, 287% of their mean size (0.11 eV without RPBE)", "signs": "differ, but only by RPBE's"}, "clean": {"rev-vdW-DF2": -1.05, "r²SCAN+rVV10": -1.2, "optB88-vdW": -0.9, "RPBE": -0.12}}, "rise_from_the_clean_face_eV": {"rev-vdW-DF2": 0.86, "r²SCAN+rVV10": 0.92, "optB88-vdW": 0.74, "RPBE": 0.75, "range": "0.18 eV, 22% of their mean size (0.18 eV without RPBE)", "signs": "agree"}, "in_rev-vdW-DF2": {"bonded": "N to 1 Ru", "bonded_on_the_clean_face": "N to 2 Ru; N to 3 Ru", "bonds_to_the_slab_Å": {"N1–Ru(s)": [1.97]}, "own_bonds_Å": {"N1–N2": 1.13}, "bader_charge_e": -0.35, "bader_charges_e": {"N1": -0.28, "N2": -0.07}, "work_function_eV": {"the_layer_alone": 3.42, "with_it": 3.57}, "wavenumbers_cm-1": "81 87 311 343 364 2045", "to_the_nearest_spectators_Å": ["N1–H(l) 2.43", "N2–H(l) 2.59", "N1–N(l) 2.94"], "structure_Å": "N1 0.00 0.00 1.59; N2 -0.62 -0.21 2.51; Ru(s) 1.10 0.61 0.07; H(l) -1.29 1.96 0.95; H(l) -3.08 0.21 1.78; N(l) 2.00 2.08 1.07"}, "run_times": ["a search for a fragment's layers with the learned potential PET-MAD (128 atoms): 2,091 s on 16 vCPUs (AMD EPYC).", "anneals by molecular dynamics, and relaxations with a learned potential, and not DFT (104 atoms): 143 s on one shared H100.", "relaxations with a learned potential, and not DFT, 2 runs (104 to 106 atoms): 1 to 2 s each on one shared H100.", "rev-vdW-DF2 relaxation of a slab in our DFT code, 9 runs (104 to 106 atoms): 117 to 481 s each on 16 vCPUs (AMD EPYC, Intel Xeon).", "rev-vdW-DF2 single point on a slab in our DFT code, with a search for lower electronic states, 5 runs (104 to 106 atoms): 29 to 1,712 s each on 16 vCPUs (AMD EPYC, Intel Xeon).", "a search for a fragment's poses with the learned potential PET-MAD (82 atoms): 164 s on 16 vCPUs (AMD EPYC).", "a search for a fragment's poses among spectators with the learned potential PET-MAD (106 atoms): 222 s on 16 vCPUs (Intel Xeon).", "r²SCAN+rVV10 single point on a slab in our DFT code, with a search for lower electronic states, 2 runs (104 to 106 atoms): 443 to 534 s each on 16 vCPUs (Intel Xeon).", "optB88-vdW single point on a slab in our DFT code, with a search for lower electronic states, 2 runs (104 to 106 atoms): 97 to 99 s each on 16 vCPUs (AMD EPYC, Intel Xeon).", "RPBE single point on a slab in our DFT code, with a search for lower electronic states, 2 runs (104 to 106 atoms): 68 to 292 s each on 16 vCPUs (AMD EPYC, Intel Xeon).", "rev-vdW-DF2 force constants of an adsorbate by finite differences in our DFT code (106 atoms): 444 s on 16 vCPUs (AMD EPYC)."]}